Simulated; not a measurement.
{"material": "ZrCr₂ on SiGe(110)", "family": "metallic compounds on silicon and germanium", "design": {"semiconductor": "SiGe", "face": "(110)", "contact": "ZrCr2"}, "name": "ZrCr₂ on SiGe(110)", "semiconductor": "SiGe", "semiconductor_face": "(110)", "contact": "ZrCr2", "contact_structure": "relaxed from COD 1524738", "contact_space_group": "Fd-3m", "spin": "none, so any magnetic order is left out", "terminating_element": null, "segregated_element": null, "method": "Periodic cells of alternating semiconductor and contact, each with two interfaces and its own orientation of the contact, which takes the strain. The learned potential PET-MAD chose each cell's endings and arrangement. Our DFT code then relaxed all but the semiconductor's middle in r²SCAN (PAW, 480 eV). A barrier joins r²SCAN's Fermi level to the bulk's HSE06 band edges through the electrostatic potential in that middle, with spin–orbit coupling in the valence edge. It and the interface energy are means of the cell's two interfaces. The interface energy is against the bulk semiconductor and the strained contact, whose strain energy is the learned potential's, at the chemical potentials given, which are in the middle of any range that is left free, and against the pure element for any added atoms. That with no reservoir has each cell at the potentials that favour it least, of those that the two crystals allow. A relaxation has settled once its forces are under 0.12 eV/Å and the next step promises under 0.03 eV, or once they are under 0.35 eV/Å and two steps have gained under 0.03 eV.", "check_against_measurements": {"summary": "This method failed its comparison with measurements on such contacts. Against published barriers of 12 compound contacts on Si and Ge, half of them sputtered nitrides and most with one reading, it was 0.30 eV off (root mean square). The difference between two contacts was 0.36 eV off, which is worse than the 0.26 eV of predicting none, and had the right sign in only 7 of 18 pairs that differ by 0.2 eV or more. Three of the nitrides, including the worst miss, had an amorphous layer at the interface, which the calculation lacks, but it fails without them too. SiGe and interface energies are unchecked. So these values are this method's, and aren't known to be a real contact's.", "properties": {}}, "notes": ["every interface is clean and at 0 K; the search lets the outer 3 to 4 Å of each crystal mix, which for a reactive metal can take up most or all of the contact, as that may be only 11 Å thick", "the search is short and can miss the lowest arrangement, and the barriers have no image lowering or band bending", "the k-mesh is shifted to leave out the zone's centre, so states at a band's very edge aren't sampled; a negative barrier means that the Fermi level lies in the band, and its size is rough", "VASP supplied the band edges' small steps from the k-mesh to the true extrema, and the spin–orbit shift", "SiGe is an ordered crystal, which stands for the alloy with equal parts"], "caution": "Some of these results are doubtful; see the notes after them.", "electron_barrier_eV": 0.56, "hole_barrier_eV": 0.47, "hse06_band_gap_eV": 1.03, "interface_energy_J_per_m2": -0.29, "interface_energy_with_no_reservoir_J_per_m2": -0.27, "values_are": "means over the cells", "cells_without_a_result": 0, "barrier_standard_error_eV": 0.14, "barrier_standard_error_is": "from the 0.14 eV by which such a contact's cells usually scatter", "chemical_potentials_against_the_elements_eV": {"Si": 0.01, "Ge": 0.01, "Zr": -0.01, "Cr": 0.0}, "cells": [{"contact_face": "(110)", "contact_strains_percent": [-4.5, -4.5], "area_angstrom2": 65.2, "formula": "Cr41Ge38Si38Zr27", "electron_barrier_eV": 0.56, "hole_barrier_eV": 0.47, "interface_energy_J_per_m2": -0.29, "depth_of_the_deepest_atom_whose_bonding_differs_from_the_bulks_angstrom": 3.8, "k_mesh": [4, 4, 1], "largest_force_eV_per_angstrom": 0.046, "relaxation_settled": true, "thickest_mixed_layer_angstrom": 3.0, "contact_atoms": 68, "contact_atoms_over_3.6_angstrom_from_the_semiconductors": 38, "structure_from_the_learned_potential": {"lattice_angstrom": [[3.921, 5.545, 0.0], [-7.841, 5.545, 0.0], [1.653, -5.9, 38.791]], "species": ["Cr", "Cr", "Zr", "Zr", "Zr", "Cr", "Zr", "Cr", "Cr", "Cr", "Cr", "Cr", "Si", "Si", "Ge", "Ge", "Cr", "Zr", "Zr", "Zr", "Ge", "Ge", "Zr", "Si", "Zr", "Si", "Ge", "Si", "Si", "Ge", "Si", "Si", "Ge", "Ge", "Si", "Ge", "Si", "Si", "Si", "Ge", "Ge", "Ge", "Si", "Si", "Si", "Ge", "Ge", "Ge", "Si", "Si", "Si", "Ge", "Ge", "Ge", "Si", "Si", "Si", "Ge", "Ge", "Ge", "Si", "Si", "Si", "Ge", "Ge", "Ge", "Si", "Si", "Si", "Ge", "Ge", "Ge", "Si", "Si", "Si", "Ge", "Ge", "Ge", "Ge", "Ge", "Si", "Ge", "Si", "Si", "Si", "Zr", "Zr", "Si", "Ge", "Ge", "Ge", "Ge", "Ge", "Si", "Si", "Si", "Cr", "Zr", "Zr", "Cr", "Zr", "Cr", "Zr", "Cr", "Cr", "Cr", "Cr", "Cr", "Zr", "Zr", "Cr", "Zr", "Cr", "Zr", "Cr", "Cr", "Cr", "Cr", "Cr", "Cr", "Zr", "Zr", "Zr", "Zr", "Cr", "Cr", "Cr", "Cr", "Cr", "Cr", "Cr", "Cr", "Zr", "Zr", "Zr", "Zr", "Cr", "Cr", "Cr", "Cr", "Cr", "Cr", "Cr", "Cr"], "cartesian_positions_angstrom": [[-3.792, 6.16, -15.448], [-5.822, 7.609, -15.413], [-3.344, 8.941, -15.406], [-4.312, 3.406, -15.382], [0.6, 6.182, -15.352], [-1.84, 4.809, -15.33], [-0.388, 0.659, -15.358], [0.127, 3.438, -15.308], [-5.718, 5.537, -14.265], [-1.75, 2.763, -14.069], [-2.024, 6.812, -14.01], [2.051, 4.035, -13.932], [-4.434, 7.37, -13.429], [0.151, 7.581, -13.07], [-3.76, 10.47, -12.953], [-1.818, 9.01, -12.775], [2.101, 6.276, -12.792], [-3.448, 4.872, -12.656], [-0.369, 4.969, -12.654], [0.817, 1.948, -12.54], [-1.712, 2.922, -11.567], [1.81, 4.244, -11.291], [-3.792, 8.231, -10.937], [-1.992, 6.184, -10.834], [-0.362, 8.147, -10.355], [-3.913, 10.867, -9.992], [-5.941, 6.856, -9.817], [-4.026, 5.37, -9.901], [0.088, 5.376, -9.84], [-1.838, 1.326, -9.628], [-1.948, 8.286, -8.05], [-5.88, 8.256, -7.853], [-3.909, 9.67, -7.848], [-3.901, 4.196, -7.795], [-1.941, 2.806, -7.749], [0.029, 4.132, -7.799], [-3.902, 5.589, -5.857], [-7.841, 5.522, -5.888], [-0.014, 5.556, -5.875], [-1.945, 6.985, -5.97], [-5.89, 6.917, -5.87], [1.964, 6.904, -5.846], [-1.96, 8.317, -3.921], [-5.881, 8.317, -3.921], [-1.96, 2.772, -3.921], [-3.921, 4.158, -3.921], [-3.921, 9.703, -3.921], [0.0, 4.158, -3.921], [-3.921, 5.545, -1.96], [0.0, 0.0, -1.96], [0.0, 5.545, -1.96], [-1.96, 6.931, -1.96], [-5.881, 6.931, -1.96], [1.96, 6.931, -1.96], [-1.96, 8.317, 0.0], [-5.881, 8.317, 0.0], [-1.96, 2.772, 0.0], [-3.921, 4.158, 0.0], [-3.921, 9.703, 0.0], [0.0, 4.158, 0.0], [-3.921, 5.545, 1.96], [-7.841, 5.545, 1.96], [0.0, 5.545, 1.96], [-1.96, 6.931, 1.96], [-5.881, 6.931, 1.96], [1.96, 6.931, 1.96], [-1.96, 8.317, 3.921], [1.96, 2.772, 3.921], [-1.96, 2.772, 3.921], [-3.921, 4.158, 3.921], [-3.921, 9.703, 3.921], [0.0, 4.158, 3.921], [-3.934, 5.547, 5.941], [-7.838, 5.577, 5.78], [-0.034, 5.506, 5.91], [-1.959, 6.949, 5.956], [-5.884, 6.936, 5.89], [1.926, 6.89, 5.841], [-3.912, 9.635, 7.619], [-3.92, 4.27, 8.003], [1.917, 2.821, 7.819], [0.052, 4.269, 7.955], [-0.411, 0.523, 9.051], [-1.895, 8.317, 8.022], [-1.534, 2.313, 7.979], [-1.936, 4.241, 9.856], [-6.543, 4.316, 10.21], [-4.144, 5.846, 10.273], [1.713, 1.774, 10.033], [-2.765, 1.674, 10.708], [-1.443, 7.082, 10.482], [2.261, 4.695, 10.661], [-4.077, 3.805, 11.672], [-0.278, 5.06, 11.857], [-4.079, 7.935, 11.67], [-0.188, 1.013, 11.748], [-0.21, 7.194, 13.003], [-1.698, 3.016, 12.919], [-2.641, 5.883, 12.845], [1.739, 5.853, 12.927], [-5.618, 5.816, 12.851], [-2.129, 8.55, 12.865], [1.3, 3.093, 12.732], [-4.104, 10.005, 12.882], [-0.23, 5.101, 14.275], [-4.117, 3.778, 14.22], [-4.133, 7.912, 14.147], [-0.188, 0.982, 14.203], [-2.646, 1.677, 15.532], [-1.691, 7.215, 15.512], [-2.182, 4.45, 15.517], [-6.569, 4.449, 15.485], [-4.138, 5.846, 15.485], [2.244, 4.423, 15.481], [-0.191, 3.054, 15.502], [-6.08, 7.221, 15.47], [-4.135, 7.906, 16.804], [-0.205, 5.138, 16.85], [-4.131, 3.754, 16.832], [-0.2, 0.979, 16.814], [-1.682, 3.049, 18.147], [-5.604, 5.823, 18.138], [-2.659, 5.846, 18.148], [1.277, 3.061, 18.138], [-2.176, 8.61, 18.143], [1.762, 5.823, 18.142], [-4.122, 9.984, 18.135], [-0.214, 7.223, 18.151], [-0.206, 0.974, 19.45], [-4.13, 3.76, 19.464], [-4.126, 7.913, 19.466], [-0.209, 5.139, 19.461], [-1.695, 7.218, 20.781], [2.247, 4.422, 20.771], [-6.566, 4.461, 20.788], [-2.653, 1.685, 20.763], [-6.086, 7.21, 20.792], [-2.195, 4.443, 20.78], [-0.206, 3.035, 20.771], [-4.132, 5.837, 20.804], [-0.224, 5.119, 22.018], [-4.119, 7.917, 22.112], [-0.213, 0.961, 22.097], [-4.144, 3.75, 22.127]]}, "structure_relaxed_in_r2scan": {"lattice_angstrom": [[3.921, 5.545, 0.0], [-7.841, 5.545, 0.0], [1.645, -5.876, 38.795]], "species": ["Cr", "Cr", "Zr", "Zr", "Zr", "Cr", "Zr", "Cr", "Cr", "Cr", "Cr", "Cr", "Si", "Si", "Ge", "Ge", "Cr", "Zr", "Zr", "Zr", "Ge", "Ge", "Zr", "Si", "Zr", "Si", "Ge", "Si", "Si", "Ge", "Si", "Si", "Ge", "Ge", "Si", "Ge", "Si", "Si", "Si", "Ge", "Ge", "Ge", "Si", "Si", "Si", "Ge", "Ge", "Ge", "Si", "Si", "Si", "Ge", "Ge", "Ge", "Si", "Si", "Si", "Ge", "Ge", "Ge", "Si", "Si", "Si", "Ge", "Ge", "Ge", "Si", "Si", "Si", "Ge", "Ge", "Ge", "Si", "Si", "Si", "Ge", "Ge", "Ge", "Ge", "Ge", "Si", "Ge", "Si", "Si", "Si", "Zr", "Zr", "Si", "Ge", "Ge", "Ge", "Ge", "Ge", "Si", "Si", "Si", "Cr", "Zr", "Zr", "Cr", "Zr", "Cr", "Zr", "Cr", "Cr", "Cr", "Cr", "Cr", "Zr", "Zr", "Cr", "Zr", "Cr", "Zr", "Cr", "Cr", "Cr", "Cr", "Cr", "Cr", "Zr", "Zr", "Zr", "Zr", "Cr", "Cr", "Cr", "Cr", "Cr", "Cr", "Cr", "Cr", "Zr", "Zr", "Zr", "Zr", "Cr", "Cr", "Cr", "Cr", "Cr", "Cr", "Cr", "Cr"], "cartesian_positions_angstrom": [[-3.778, 6.146, -15.451], [-5.787, 7.594, -15.412], [-3.335, 8.922, -15.395], [-4.309, 3.369, -15.405], [0.602, 6.155, -15.368], [-1.853, 4.808, -15.341], [-0.389, 0.647, -15.366], [0.132, 3.424, -15.314], [-5.712, 5.522, -14.292], [-1.745, 2.754, -14.084], [-2.0, 6.796, -13.973], [2.074, 4.029, -13.907], [-4.414, 7.337, -13.388], [0.15, 7.563, -13.073], [-3.739, 10.479, -12.926], [-1.812, 9.0, -12.765], [2.104, 6.251, -12.86], [-3.419, 4.84, -12.627], [-0.382, 4.948, -12.667], [0.85, 1.945, -12.565], [-1.689, 2.865, -11.555], [1.793, 4.233, -11.265], [-3.793, 8.257, -10.878], [-1.98, 6.16, -10.777], [-0.391, 8.165, -10.372], [-3.902, 10.862, -9.892], [-5.975, 6.874, -9.813], [-4.07, 5.363, -9.914], [0.108, 5.365, -9.843], [-1.851, 1.311, -9.61], [-1.972, 8.32, -8.037], [-5.886, 8.256, -7.842], [-3.925, 9.687, -7.78], [-3.922, 4.205, -7.789], [-1.954, 2.806, -7.739], [0.021, 4.138, -7.802], [-3.893, 5.59, -5.85], [-7.856, 5.544, -5.851], [-0.016, 5.558, -5.876], [-1.946, 6.992, -5.972], [-5.889, 6.911, -5.866], [1.951, 6.917, -5.837], [-1.96, 8.317, -3.921], [-5.881, 8.317, -3.921], [-1.96, 2.772, -3.921], [-3.921, 4.158, -3.921], [-3.921, 9.703, -3.921], [0.0, 4.158, -3.921], [-3.921, 5.545, -1.96], [0.0, 0.0, -1.96], [0.0, 5.545, -1.96], [-1.96, 6.931, -1.96], [-5.881, 6.931, -1.96], [1.96, 6.931, -1.96], [-1.96, 8.317, 0.0], [-5.881, 8.317, 0.0], [-1.96, 2.772, 0.0], [-3.921, 4.158, 0.0], [-3.921, 9.703, 0.0], [0.0, 4.158, 0.0], [-3.921, 5.545, 1.96], [-7.841, 5.545, 1.96], [0.0, 5.545, 1.96], [-1.96, 6.931, 1.96], [-5.881, 6.931, 1.96], [1.96, 6.931, 1.96], [-1.96, 8.317, 3.921], [1.96, 2.772, 3.921], [-1.96, 2.772, 3.921], [-3.921, 4.158, 3.921], [-3.921, 9.703, 3.921], [0.0, 4.158, 3.921], [-3.936, 5.56, 5.91], [-7.851, 5.577, 5.776], [-0.02, 5.498, 5.909], [-1.949, 6.935, 5.934], [-5.891, 6.932, 5.88], [1.924, 6.908, 5.862], [-3.92, 9.629, 7.598], [-3.896, 4.243, 7.926], [1.908, 2.81, 7.802], [0.06, 4.271, 7.963], [-0.336, 0.502, 9.024], [-1.889, 8.342, 7.961], [-1.515, 2.312, 8.005], [-1.964, 4.25, 9.831], [-6.506, 4.319, 10.189], [-4.108, 5.838, 10.274], [1.744, 1.77, 10.029], [-2.697, 1.668, 10.654], [-1.375, 7.045, 10.412], [2.256, 4.703, 10.642], [-4.091, 3.786, 11.66], [-0.301, 5.047, 11.852], [-4.066, 7.921, 11.659], [-0.162, 0.969, 11.74], [-0.213, 7.159, 12.994], [-1.697, 3.004, 12.906], [-2.645, 5.877, 12.827], [1.716, 5.83, 12.918], [-5.599, 5.815, 12.884], [-2.132, 8.574, 12.87], [1.304, 3.082, 12.716], [-4.081, 9.994, 12.904], [-0.248, 5.076, 14.287], [-4.107, 3.786, 14.219], [-4.157, 7.896, 14.179], [-0.168, 0.989, 14.226], [-2.661, 1.664, 15.528], [-1.685, 7.218, 15.511], [-2.18, 4.438, 15.516], [-6.575, 4.426, 15.5], [-4.129, 5.836, 15.486], [2.251, 4.439, 15.475], [-0.197, 3.04, 15.496], [-6.072, 7.215, 15.483], [-4.132, 7.908, 16.82], [-0.209, 5.127, 16.848], [-4.128, 3.755, 16.837], [-0.197, 0.972, 16.825], [-1.68, 3.051, 18.149], [-5.597, 5.824, 18.145], [-2.659, 5.838, 18.152], [1.273, 3.054, 18.134], [-2.166, 8.601, 18.148], [1.755, 5.82, 18.137], [-4.126, 9.984, 18.135], [-0.212, 7.212, 18.149], [-0.2, 0.977, 19.454], [-4.131, 3.759, 19.462], [-4.122, 7.909, 19.468], [-0.208, 5.13, 19.47], [-1.681, 7.224, 20.79], [2.249, 4.429, 20.768], [-6.576, 4.449, 20.792], [-2.658, 1.675, 20.765], [-6.086, 7.21, 20.783], [-2.185, 4.439, 20.788], [-0.214, 3.04, 20.774], [-4.129, 5.83, 20.804], [-0.212, 5.117, 22.042], [-4.133, 7.911, 22.099], [-0.221, 0.974, 22.082], [-4.126, 3.754, 22.12]]}}], "notes_on_the_results": {"notes": ["in its cell the two crystals have mixed, so the interface isn't abrupt: the barrier there is that of the mixed layer found, and not of the contact's own crystal and face, and the interface energy includes the heat of that reaction, as far as this thin cell and short search let it go"]}, "run_times": ["structure search with the learned potential PET-MAD (144 atoms): 768 s on 16 vCPUs (AMD EPYC).", "r²SCAN relaxation in our DFT code (144 atoms): 235 s on 16 vCPUs (AMD EPYC).", "r²SCAN single point in our DFT code (144 atoms): 1,014 s on 16 vCPUs (AMD EPYC)."]}